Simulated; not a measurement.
{"formula": "CoPd4Pt", "space_group": "C2/m", "property": "magnetic ground state among collinear orders", "method": {"name": "r²SCAN", "program": "dft", "known_error": "On metals of V to Ni other than oxides and halides in our tests, it told rightly whether a magnet has a net moment or is an antiferromagnet in 82 of 96, made strong magnets' net moments 14% too large on average, and gave moments to 13 of 22 that have no magnetic order. Its competing phases and elements may have used any of our builds. Put on one zero, their energies agreed within 0.13 meV per atom in nine of ten, but about one magnetic run in fifty ended in another state."}, "notes": ["The moments are spins alone, and a site's is that within a sphere whose radius is about 0.4 of its atom's shortest bond.", "A label such as Pd1 counts that element's sites, in the structure's order.", "The values with spin–orbit coupling rest on a further run, with no atom moved and the spins started along c. All the others leave it out.", "Moments that are too large can reverse the polarisation's sign, as they do in iron.", "r²SCAN puts the magnetic metals Cr, Fe and Co too low in energy beside many of their compounds, so one that has been made can seem unstable, most of all where that element is among its competing phases.", "In our tests r²SCAN made most magnetic metals' net moments too large, a few by over half. A weak moment can be several times too large, and even a large one may not be real."], "caution": "Some of these results are doubtful; see the notes after them.", "structure": {"cell": {"a": 4.745, "b": 8.248, "c": 4.726, "beta": 109.25}, "sites": [["Co", "2a", 0, 0, 0], ["Pd", "4g", 0, 0.3348, 0], ["Pd", "4h", 0, 0.1646, 0.5], ["Pt", "2d", 0, 0.5, 0.5]], "relaxed_in": "r²SCAN", "starting_structure": "a calculated one from the Alexandria database"}, "values": {"magnetic_order": "ferromagnetic", "kind_of_order_is_decided_in_this_method": true, "net_moment_μB_per_formula_unit": 3.89, "magnetisation_T": 0.52, "site_moments_μB": {"Co": 2.37, "Pd1": 0.31, "Pd2": 0.33, "Pt": 0.4}, "spin_polarisation_at_fermi_level_percent": -63, "with_spin_orbit": {"sizes_of_spin_moments_μB": {"Co": 2.36, "Pd": 0.28, "Pt": 0.35}, "net_spin_moment_μB_per_formula_unit": 3.68}, "without_it_on_the_same_k_points": {"sizes_of_spin_moments_μB": {"Co": 2.37, "Pd": 0.31, "Pt": 0.41}, "net_spin_moment_μB_per_formula_unit": 3.86}, "list_of_orders": [{"order": "parallel spins", "energy_meV_per_magnetic_atom": 0}, {"order": "spins opposed in half of the Co–Co pairs at 4.73 Å, none at 4.75 Å and half at 5.48 Å", "energy_meV_per_magnetic_atom": 39}, {"order": "spins opposed in all of the Co–Co pairs at 4.73 Å, none at 4.75 Å and all at 5.48 Å", "energy_meV_per_magnetic_atom": 53}, {"order": "spins opposed in none of the Co–Co pairs at 4.73 Å, 2/3 at 4.75 Å and all at 5.48 Å", "energy_meV_per_magnetic_atom": 54}]}, "ground_state": {"method": "r²SCAN", "program": "dft", "energy_above_hull_meV_per_atom": 23}, "notes_on_the_results": {"notes": ["By their coarse meshes of k-points, the list's energies can be several meV off.", "The polarisation is averaged over about 0.1 eV, and is negative since it favours the minority spin.", "This is the lowest state found from ten collinear starts. The list's distances and energies, per Co, are from rougher runs with fewer k-points, on the structure relaxed from parallel spins. With the two compared states relaxed and with the full k-points, the best other state of short period (spins opposed in all of the pairs at 4.73 Å, none at 4.75 Å and all at 5.48 Å) lies 45 meV per Co higher. An order that turns over less often, as with two layers up and two down, or unevenly, as with one spin in four, lies closer to parallel spins, at +39 meV per Co in the rougher runs, but isn't counted as the best other state. The list leaves out further states, from +66 up."]}}